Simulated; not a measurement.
{"formula": "Mg3Ni2Ge3", "space_group": "Cmcm", "property": "Bader charges", "method": {"name": "r²SCAN, with Bader's analysis of the density", "program": "our DFT code", "known_error": "In our tests on over 100 crystals, our DFT code's and VASP's mean charges of an element differed by 0.01 e in the median, and by about 0.3 e at most, in perchlorates, where our DFT code's match a calculation with all the electrons."}, "notes": ["Sites are numbered by element in the order of the structure's list, and are given only where an element's atoms differ by 0.05 e or more.", "A Bader charge is not an oxidation state: in a salt it's usually smaller, and in an alloy it also counts how the atoms share the space.", "Our own script averages the atoms' charges, and gives any maximum of the density on a bond between two like atoms of a non-metal or metalloid to those atoms.", "Electrons between the atoms, as in an electride, count as an atom's unless the density has a maximum there."], "structure": {"cell": {"a": 4.052, "b": 9.652, "c": 13.172}, "sites": [["Mg", "4c", 0, 0.1379, 0.25], ["Mg", "8f", 0, 0.4225, 0.1154], ["Ni", "8f", 0, 0.2892, 0.5995], ["Ge", "4c", 0, 0.8449, 0.25], ["Ge", "8f", 0, 0.1245, 0.0382]], "relaxed_in": "r²SCAN", "starting_structure": "a calculated one from the Alexandria database"}, "values": {"mean_charges_e": {"Mg": 1.61, "Ni": -0.83, "Ge": -1.06}, "charges_of_unlike_sites_e": {"Ge1": -1.73, "Ge2": -0.72}, "mean_basin_volumes_Å3": {"Mg": 6.2, "Ni": 18.0, "Ge": 24.7}}, "ground_state": {"method": "r²SCAN", "program": "our DFT code", "energy_above_hull_meV_per_atom": 26, "magnetic_order": "none"}, "run_times": {"this_property": ["Our DFT code, r²SCAN single point with Bader charges (16 atoms, 384 k-points): 24 s on 16 vCPUs (AMD EPYC)."]}}